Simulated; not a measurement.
{"formula": "BaIn6Br8", "space_group": "P-3", "property": "electric field gradients and quadrupole couplings", "method": {"name": "r²SCAN+rVV10", "program": "dft", "known_error": "In our tests on 74 crystals, 83 quadrupole couplings of various elements lay typically 10% from the measured ones, and within 25% four times in five, though small ones can be far off."}, "notes": ["The gradients are for atoms at rest. Vzz is the tensor's principal value of largest size. A coupling is the size of eQVzz/h, for the isotope's tabulated quadrupole moment Q (Stone, IAEA, INDC(NDS)-0833, 2021). A site's number counts its element's sites in the structure's order.", "Spin–orbit coupling is left out, which can move the gradients at and beside In. In our tests it moved some heavy elements' by next to nothing, and Bi's in Bi₂Se₃ by over half.", "The remaining notes are on the crystal's structure and ground state.", "The gap of a halide in r²SCAN+rVV10 is typically 25 to 35% too narrow, by our tests."], "structure": {"cell": {"a": 11.269, "c": 4.482}, "sites": [["Ba", "1a", 0, 0, 0], ["In", "6g", 0.0974, 0.463, 0.2423], ["Br", "2d", "1/3", "2/3", 0.7471], ["Br", "6g", 0.0643, 0.7702, 0.261]], "relaxed_in": "r²SCAN+rVV10", "starting_structure": "a calculated one from the Alexandria database"}, "values": {"sites": {"Ba": {"Vzz_1e21_V_per_m2": 17.3, "asymmetry": 0.0, "isotope": "137Ba", "quadrupole_coupling_size_MHz": 98.5, "highest_NQR_line_MHz": 49.3}, "In": {"Vzz_1e21_V_per_m2": -6.02, "asymmetry": 0.2, "isotope": "115In", "quadrupole_coupling_size_MHz": 112, "highest_NQR_line_MHz": 18.7}, "Br1": {"Vzz_1e21_V_per_m2": 4.75, "asymmetry": 0.0, "Vzz_axis": "along c", "isotope": "79Br", "quadrupole_coupling_size_MHz": 35.5, "highest_NQR_line_MHz": 17.7}, "Br2": {"Vzz_1e21_V_per_m2": 5.49, "asymmetry": 0.76, "Vzz_axis": "at right angles to c (towards a neighbouring In)", "isotope": "79Br", "quadrupole_coupling_size_MHz": 41.0, "highest_NQR_line_MHz": 22.4}}}, "ground_state": {"method": "r²SCAN+rVV10", "program": "dft", "energy_above_hull_meV_per_atom": 73, "magnetic_order": "none"}, "notes_on_the_results": {"notes": ["By Löwdin's projections, Br1's p orbital along the axis of Vzz holds 1.75 electrons, and the two across it 1.80 each on average; Br2's p orbital along the axis of Vzz holds 1.74 electrons, and the two across it 1.81 each on average. These counts move charge from anions to cations, so they compare only between sites with like neighbours, and to about 0.03 electron. In our tests an imbalance of under 0.2 electron followed the gradient poorly."]}, "run_times": {"this_property": ["r²SCAN+rVV10 single point with electric field gradients (15 atoms, 81 k-points): 9 s on 16 vCPUs (Intel Xeon).", "r²SCAN+rVV10 single point (15 atoms, 81 k-points): 14 s on 16 vCPUs (Intel Xeon).", "Together these used 6.1 vCPU-minutes."]}}